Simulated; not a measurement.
{"material": "amorphous Si₇₀H₃₀ at 1.919 g/cm³", "nominal_atomic_percent": {"H": 30.0, "Si": 70.0}, "how_its_cells_were_made": "Learned potentials (NEPs) cooled 6 melts of about 127 atoms (starting temperature 2000 to 2400 K) at 4.4 to 18 K/ps, at the stated density. Of several coolings of each, the amorphous one of lowest energy was annealed by the learned potential PET-MAD. The amorphous ones were 5 from NEP89 and 1 from the NEP fitted to PBEsol. VASP, in r²SCAN+rVV10 without spin, then relaxed each glass's atoms at 0 K. Springs hindered gas molecules from forming while it was hot. The density is an input. So fast a quench leaves far more dangling bonds than a real film has, and the composition may really crystallise or unmix.", "cell": "Number 4 of 6. One cell's values scatter about the glass's.", "atoms_in_the_cell": {"H": 38, "Si": 89}, "structure": {"method": "A learned potential's quench, last relaxed in r²SCAN+rVV10 by our DFT code.", "cubic_cell_side_angstrom": 12.998, "positions_angstrom": {"H": [[5.89, 2.97, 6.67], [10.39, 7.18, 5.63], [5.6, 4.43, 8.77], [8.07, 2.53, 12.26], [0.64, 4.47, 2.33], [11.89, 7.03, 9.43], [11.14, 3.99, 2.91], [0.04, 4.52, 9.75], [3.42, 3.19, 3.19], [11.42, 3.79, 5.29], [3.09, 1.5, 9.5], [4.7, 8.92, 4.42], [4.81, 0.96, 6.8], [5.11, 5.1, 5.87], [2.51, 3.51, 9.58], [5.15, 6.03, 3.63], [10.63, 4.17, 1.11], [2.28, 6.24, 8.78], [7.5, 12.78, 4.38], [1.34, 0.72, 6.5], [6.04, 2.18, 1.24], [10.05, 6.72, 10.92], [6.66, 3.79, 4.54], [11.82, 2.6, 0.42], [5.43, 0.79, 3.74], [8.96, 4.19, 7.59], [0.03, 5.5, 4.09], [2.39, 5.34, 5.74], [9.68, 6.02, 3.74], [0.64, 0.44, 0.81], [8.18, 1.99, 6.37], [8.76, 1.44, 4.13], [0.64, 1.42, 8.71], [4.09, 4.59, 1.31], [8.33, 1.26, 1.05], [7.52, 3.65, 1.98], [11.32, 3.03, 7.16], [12.36, 6.61, 7.36]], "Si": [[2.07, 10.17, 6.01], [8.66, 1.32, 7.61], [1.17, 5.04, 1.06], [3.41, 0.09, 9.91], [0.47, 0.29, 5.37], [9.04, 13.0, 0.69], [5.12, 5.13, 0.37], [0.49, 1.9, 3.67], [1.78, 3.29, 12.69], [0.43, 10.2, 10.19], [9.88, 0.06, 11.55], [4.18, 12.7, 6.25], [3.97, 9.28, 11.88], [2.31, 7.07, 1.41], [0.32, 11.39, 8.18], [2.97, 1.56, 0.62], [3.99, 11.27, 0.16], [12.65, 2.52, 12.17], [9.09, 7.18, 6.35], [7.39, 6.61, 8.93], [11.79, 10.66, 4.48], [6.3, 10.37, 2.36], [5.44, 8.87, 5.72], [12.39, 0.61, 8.9], [8.53, 5.89, 12.82], [2.44, 10.05, 3.69], [7.17, 5.02, 1.52], [10.7, 12.72, 2.19], [5.21, 1.75, 0.08], [6.38, 10.94, 8.77], [10.21, 1.11, 4.02], [8.02, 5.24, 7.09], [12.83, 9.77, 6.4], [6.28, 4.19, 5.92], [12.12, 4.43, 10.93], [5.76, 9.29, 10.35], [9.33, 12.17, 6.95], [8.22, 5.15, 10.52], [0.76, 11.64, 3.67], [12.15, 0.43, 11.22], [4.36, 7.4, 0.31], [2.98, 6.47, 10.09], [0.48, 11.69, 12.0], [11.52, 3.07, 3.99], [1.96, 8.52, 10.95], [7.81, 11.63, 5.28], [0.72, 8.05, 12.94], [10.6, 5.63, 0.84], [7.17, 1.63, 9.41], [1.86, 7.75, 3.62], [12.53, 6.01, 12.66], [8.72, 10.61, 8.58], [5.0, 3.59, 11.62], [11.35, 9.63, 11.17], [12.65, 6.96, 4.07], [11.1, 10.4, 2.24], [2.73, 1.89, 2.96], [7.37, 11.39, 0.51], [2.34, 6.83, 5.86], [10.7, 2.27, 8.29], [10.56, 6.85, 2.87], [0.08, 7.43, 6.34], [4.14, 11.22, 2.56], [8.01, 9.79, 3.84], [5.77, 12.84, 10.02], [10.07, 3.72, 10.11], [8.09, 8.12, 0.36], [5.15, 7.25, 9.25], [12.96, 0.24, 2.12], [10.7, 7.71, 10.02], [7.38, 7.87, 4.94], [8.78, 2.01, 11.05], [9.03, 8.28, 8.41], [2.68, 9.48, 8.1], [11.16, 12.64, 5.59], [2.73, 11.8, 7.98], [12.44, 10.01, 0.29], [6.42, 3.78, 9.84], [5.85, 11.06, 6.47], [2.89, 4.19, 10.85], [4.07, 0.2, 3.91], [6.09, 8.21, 1.59], [6.48, 6.56, 3.18], [2.52, 12.72, 12.16], [7.71, 9.77, 11.8], [5.79, 12.6, 12.36], [4.07, 7.84, 7.22], [9.47, 10.92, 10.72], [9.44, 8.83, 2.22]]}}, "density": {"method": "It's an input.", "g_per_cm3": 1.92}, "pressure": {"method": "The static pressure at that density, in r²SCAN+rVV10 by our DFT code.", "known_error": "It was within 1.5 GPa of VASP's in 19 films. It depends on the quench, and isn't a prediction of a deposited film's stress.", "gpa": 0.9}, "thermal_conductivity": {"method": "Calculated by the harmonic theory of Allen and Feldman, in r²SCAN+rVV10 without spin, by our plane-wave PAW DFT code. That relaxed the cell's atoms again at its volume, to 0.003 eV/Å, and found its force constants by perturbation theory, at 500 eV and the k-point (¼, ¼, ¼). They were interpolated to 4×4×4 wavevectors, with the long-ranged forces of the Born charges. A mode's diffusivity sums its couplings to the others by the heat flux, and we gave that sum's delta function a Gaussian's standard deviation of 1.1 meV, which is four spacings of the lower half of the modes. The modes have Bose–Einstein statistics, and the structure is frozen at every temperature. Anharmonicity, the long free paths of sound waves, any electrons' heat and a film's interfaces are left out.", "known_error": "It failed its check, and can read far too low. For 17 films of silicon nitride, silicon and carbon at room temperature, it gave a median 0.7 of the measured value, and 0.4 to 1.0 for eight in ten. It told them apart no better than one constant does. Hydrogenated silicon came out at a third of the measured value, and a bulk diamond-like carbon at under a tenth. Three carbon films read 0.8 to 1.5 at room temperature, and 0.4 to 0.9 at 100 K.", "at_300_k_w_per_m_k": 0.47, "along_x_y_and_z_at_300_k_w_per_m_k": [0.481, 0.418, 0.511], "by_temperature_w_per_m_k": {"100 K": 0.29, "150 K": 0.37, "200 K": 0.419, "250 K": 0.45, "300 K": 0.47, "400 K": 0.494, "500 K": 0.506, "600 K": 0.513}}, "dielectric_response": {"method": "Perturbation theory in r²SCAN+rVV10 by our DFT code, on a shifted 2×2×2 mesh, with the ions' part from the harmonic modes at Γ. One soft mode can dominate that part in a cell.", "known_error": "These weren't checked against measurements, and defect levels in a quenched cell's gap can inflate them. In 16 cells the electronic constant was a median 7% above that of a method in VASP, and the static one 11%.", "electronic_dielectric_constant": 11.2, "static_dielectric_constant": 12.6, "mean_born_charges_e": {"H": -0.56, "Si": 0.24}}, "run_times": ["r²SCAN+rVV10 relaxation, perturbation theory with a field and Allen–Feldman sums in our DFT code (127 atoms): 2,009 s on 16 vCPUs (AMD EPYC)."]}